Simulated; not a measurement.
{"formula": "ScHfAu2", "space_group": "P4/mmm", "property": "orbital make-up of the electronic states", "method": {"name": "r²SCAN, with Löwdin's projections of the states", "program": "our DFT code", "known_error": "In our tests on 61 crystals, our DFT code and VASP agreed within 0.05 eV on a centre and 1 point on a share nine times in ten, but another choice of orbitals often changes a share by 10 to 60% of itself, and typically moves a centre by 0.1 eV, or by 0.3 for an early metal's d and 0.7 for a metal's p."}, "notes": ["Our DFT code projects the states on free atoms' orbitals, made orthogonal by Löwdin's method, and our own script averages over energy, so counts and shares are approximate.", "A shell's centre is the mean energy of the middle 80% of its filled states, over all its element's atoms, and its marks are the means around their 10% and 90% points. Its count includes its share of the bonds, so a formally empty shell has one too.", "Energies are from the Fermi level, and states are counted down to −12 eV, or −17 for Sc 3d and Hf 5d. A shell may have gaps between its marks, so its centre is a mean and needn't be a level. Weight in a distant band can pull a mark far out, and the centre too.", "Densities of states are of both spins, and are converged to about 5%, except beside narrow peaks and in dips. Those at the Fermi level are averaged over about 0.1 eV, so beside a steep edge they take in its tail.", "The rest of the states lies in shells that aren't named, such as most elements' outer s, or in no orbital, as between the atoms. Most metals' empty p shells aren't projected on, so their neighbours' counts and shares take in part of that weight.", "The d shell of Sc is wide enough to take in part of the neighbours' states, so its weight in the filled states and at the Fermi level can be too high.", "These states are calculated without spin–orbit coupling, which would split Au 5d and Hf 5d."], "structure": {"cell": {"a": 4.819, "c": 3.34}, "sites": [["Sc", "1a", 0, 0, 0], ["Hf", "1c", 0.5, 0.5, 0], ["Au", "2e", 0, 0.5, 0.5]], "relaxed_in": "r²SCAN", "starting_structure": "a calculated one from the Alexandria database"}, "values": {"filled_shells": {"Sc 3d": {"electrons_per_atom": 1.8, "centre_eV": -2.59, "lower_mark_eV": -6.1, "upper_mark_eV": -0.2}, "Hf 5d": {"electrons_per_atom": 3.1, "centre_eV": -2.73, "lower_mark_eV": -6.3, "upper_mark_eV": -0.3}, "Au 5d": {"electrons_per_atom": 9.5, "centre_eV": -5.42, "lower_mark_eV": -6.3, "upper_mark_eV": -4.1}}, "states_at_the_fermi_level_per_eV_per_atom": 0.86, "mean_states_per_eV_per_atom_in_ranges_from_the_fermi_level": {"−1.5 to 0 eV": 0.59, "−0.3 to 0 eV": 0.7, "0 to 0.3 eV": 1.02, "0 to 1.5 eV": 1.05}, "shares_at_the_fermi_level_percent": {"Hf 5d": 42, "Sc 3d": 32, "Au 5d": 8, "the rest": 19}, "states_at_the_fermi_level_per_eV_per_atom_of_its_element": {"Sc 3d": 1.1, "Hf 5d": 1.43, "Au 5d": 0.13}}, "ground_state": {"method": "r²SCAN", "program": "our DFT code", "energy_above_hull_meV_per_atom": 83, "magnetic_order": "none"}, "notes_on_the_results": {"notes": ["Within 1.5 eV of the Fermi level the density of states, per eV and atom and averaged over about 0.1 eV, is highest (1.62) at +0.40 eV. It stays above half of that from −0.03 to +0.58 eV. Within 1.5 eV of the Fermi level it is lowest (0.49) at the lower end of that range."]}, "run_times": {"this_property": ["Our DFT code, r²SCAN single point with density of states (4 atoms, 704 k-points, 3,920-point k-mesh for the density of states): 32 s on 4 vCPUs (AMD EPYC)."]}}